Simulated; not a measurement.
{"what": "The passage of one Cu atom through monolayer 1H-WSe₂ with no defect, at 2% biaxial tension.", "series": ["Metals through monolayer 1H-WSe₂ with no defect, at 2% biaxial tension (the metal changes)", "Cu through monolayer 1H-WSe₂ with no defect, under biaxial tension (the strain changes)"], "method": "Plane-wave PAW DFT in our DFT code, with a smooth cutoff about 450 eV, Gaussian smearing of 0.01 eV, a dipole correction and a search for lower electronic states at each minimum and top. Structures, and every value that names no other method, are from r²SCAN+rVV10 on Γ alone, at its own lattice constant. The values of HSE06+rVV10, rev-vdW-DF2, RPBE are single points at those structures, and not their own minima or saddles. HSE06's rVV10 has our DFT code's own fitted damping. RPBE has no dispersion. Each value under energies includes the change that r²SCAN+rVV10 gave on a Γ-centred 3×3 k-mesh. The periodic cell is neutral, with one guest, and the sheet free-standing, with no substrate, metal film or field. Energies are static, with no zero-point or thermal terms, and with collinear spin and no spin–orbit coupling.", "search": "The learned potential PET-MAD-S 1.6 proposed the structures: it dropped the atom on up to ten spots of each face (or of one, where they're alike) and put it at 16 random places in the sheet, all within 2.5 Å of the cell's middle, and relaxed 6 ways through, of which 3 had their minima relaxed in DFT. The minima and tops given here were then relaxed in r²SCAN+rVV10, with every atom free and the cell fixed, the tops by a climbing elastic band. The atom was also dropped on any of the usual sites that those lacked in r²SCAN+rVV10 itself. The path is the lowest over all those hops, which may be joined through copies by symmetry. Hops that looked far lower than the highest weren't climbed. No path was tried on which the atom stays behind in place of one of the sheet's, so a lower route may exist.", "lab_check": "The barriers are unchecked, as we found no measured one for a metal's passage through a known opening. Against related measurements, mostly on supported sheets or bulk crystals, r²SCAN+rVV10 missed two of our marks. Taking a top under the free atom's energy plus 0.3 eV as passable, it gave 4 of 5 reported outcomes (3 of them inferred with DFT's help), but not the only one that was blocked, Au at bilayer silica. For K on graphene it gave a binding 46% (0.46 eV) stronger, and a height just over 7% lower, than those on graphite, against marks of 25% and 7%. It met our marks on 6 bond lengths in graphene's holes (1.2% off on average; 4 are EXAFS fits of N-doped carbon powders) and on adatoms' sites and magnetism (5 of 6 right, but not Co's site).", "known_errors": "The search can miss a lower path or minimum. A second one, with other random starts and twice the effort, moved 5 of 58 random cases' barriers by over 0.1 eV: one down by 0.4 eV (53%), and four up by 8 to 14%. Another learned potential led DFT to a barrier over 0.1 eV lower in 2 of 27 (by 4 to 5%), and to such a deeper minimum in 1 of 28 (by 7% of its binding). Cells about twice as large moved 10 barriers by 0.05 eV on average (1.5% of their mean, but 45% of the smallest), and their binding energies by up to 7%, though the cases that depend most on the k-mesh weren't among them. In 4 cases VASP, on the same structures, differed by up to 0.02 eV in the barrier (at most 8%) and up to 0.13 eV in the binding energy (29% of that one).", "definitions": "A minimum counts if the guest has pulled none of the sheet's atoms from its place, or else only where no other was found. A landing is the lowest such one that an atom dropped from that side relaxed into, which can lie within the sheet, or at which the proposed paths stopped at over 2.2 Å from the middle on that side, if the way from there has the same top. A barrier is the path's top over that landing, so it leaves out the energy to get away again afterwards. The binding energy is the free atom's and the empty sheet's, less that of the deepest minimum that counts, which needn't lie on the path. A height is over the sheet's middle plane, as that lies about the atom. The solid metal is fcc Cu.", "empty_sheet": {"cell": "W27Se54", "unstrained_lattice_constant_A": 3.299, "faces_are_alike": true, "widest_straight_channel_radius_to_the_nuclei_A": 1.94, "cell_moment_muB": {"r²SCAN+rVV10": 0.0, "HSE06+rVV10": 0.0, "rev-vdW-DF2": 0.0, "RPBE": 0.0}, "highest_filled_and_lowest_empty_level_from_the_upper_vacuum_eV": {"r²SCAN+rVV10": [-5.44, -3.98], "HSE06+rVV10": [-5.65, -3.86]}}, "free_atom_moment_muB": {"r²SCAN+rVV10": 1.0, "HSE06+rVV10": 1.0, "rev-vdW-DF2": 1.0, "RPBE": 1.0}, "energies": {"barrier_from_above_eV": {"r²SCAN+rVV10": 1.46, "HSE06+rVV10": 1.66, "rev-vdW-DF2": 1.6, "RPBE": 1.85}, "binding_energy_eV": {"r²SCAN+rVV10": 1.37, "HSE06+rVV10": 1.04, "rev-vdW-DF2": 0.96, "RPBE": 0.37}, "top_over_the_free_atom_eV": {"r²SCAN+rVV10": 0.09, "HSE06+rVV10": 0.63, "rev-vdW-DF2": 0.64, "RPBE": 1.47}, "deepest_minimum_over_the_solid_metal_eV": {"r²SCAN+rVV10": 2.77}, "top_over_the_solid_metal_eV": {"r²SCAN+rVV10": 4.23}}, "agreement": {"barrier_from_above": "The 4 functionals span 0.39 eV (27% of r²SCAN+rVV10's value), and agree on the sign.", "binding_energy": "The 4 functionals span 1.00 eV (73% of r²SCAN+rVV10's value), and agree on the sign.", "top_over_the_free_atom": "The 4 functionals span 1.38 eV, and agree on the sign."}, "rates": {"about": "log₁₀ of the passages a second of an atom at the upper landing, by Arrhenius's law with an assumed, and not calculated, attempt frequency of 10¹³ per second. It leaves out getting away on the far side, and the atom's leaving by easier ways.", "at_100_C": {"r²SCAN+rVV10": -6.7, "HSE06+rVV10": -9.4, "rev-vdW-DF2": -8.6, "RPBE": -12.0, "spread_in_decades": 5.3}, "at_400_C": {"r²SCAN+rVV10": 2.1, "HSE06+rVV10": 0.6, "rev-vdW-DF2": 1.0, "RPBE": -0.9, "spread_in_decades": 2.9}}, "landing_from_above": {"height_A": 2.78, "nearest_neighbours_A": {"Se": [2.33, 2.33, 2.33], "W": [2.78]}, "guest_hirshfeld_moment_muB": 0.22, "guest_bader_charge_e": 0.34, "largest_move_of_a_sheet_atom_A": 0.11, "cell_moment_muB": {"r²SCAN+rVV10": 1.0, "HSE06+rVV10": 1.0, "rev-vdW-DF2": 1.0, "RPBE": 1.0}, "highest_filled_and_lowest_empty_level_from_the_upper_vacuum_eV": {"r²SCAN+rVV10": [-4.04, -3.92], "HSE06+rVV10": [-4.04, -3.73]}}, "top_of_the_path": {"height_A": 0.0, "nearest_neighbours_A": {"W": [2.31, 2.33, 2.33], "Se": [2.51, 2.51, 2.52, 2.52, 2.66, 2.66]}, "guest_hirshfeld_moment_muB": 0.12, "guest_bader_charge_e": 0.09, "largest_move_of_a_sheet_atom_A": 0.44, "cell_moment_muB": {"r²SCAN+rVV10": 1.0, "HSE06+rVV10": 1.0, "rev-vdW-DF2": 1.0, "RPBE": 1.0}, "highest_filled_and_lowest_empty_level_from_the_upper_vacuum_eV": {"r²SCAN+rVV10": [-4.76, -4.32], "HSE06+rVV10": [-5.11, -4.19]}, "energy_of_bending_the_sheet_alone_eV": 2.6}, "path": {"about": "From above to below, in r²SCAN+rVV10, without the finer mesh. Energies count from the landing from above, and the images' include the smearing's entropy.", "steps": [{"minimum_eV": 0.0, "height_A": 2.78, "nearest_neighbours_A": {"Se": [2.33, 2.33, 2.33], "W": [2.78]}}, {"hop": "climbed", "top_eV": 1.46, "images_height_A": [2.78, 3.27, 3.2, 2.41, 1.38, 0.91, 0.0, -0.78, -1.18], "images_eV": [0.0, 0.27, 0.21, 0.5, 0.45, 0.55, 1.46, 0.67, 0.42], "images_cell_moment_muB": [1.0, 1.0, 1.0, 1.0, 1.0, 1.0, 1.0, 1.0, 1.0], "its_dips_relaxed": [{"minimum_eV": 0.19, "height_A": 3.15, "nearest_neighbours_A": {"Se": [2.45, 2.46, 2.46]}}, {"minimum_eV": 0.42, "height_A": 1.19, "nearest_neighbours_A": {"Se": [2.24, 2.26, 2.26], "W": [2.47, 2.47, 2.47]}}]}, {"minimum_eV": 0.42, "height_A": -1.18, "nearest_neighbours_A": {"Se": [2.24, 2.26, 2.26], "W": [2.46, 2.47, 2.47]}}, {"hop": "climbed", "top_eV": 0.51, "images_height_A": [-1.18, -1.78, -2.2, -2.73, -3.15], "images_eV": [0.42, 0.5, 0.51, 0.36, 0.19], "images_cell_moment_muB": [1.0, 1.0, 1.0, 1.0, 1.0]}, {"minimum_eV": 0.19, "height_A": -3.15, "nearest_neighbours_A": {"Se": [2.46, 2.46, 2.46]}}, {"hop": "climbed", "top_eV": 0.29, "images_height_A": [-3.15, -3.31, -3.23, -3.03, -2.78], "images_eV": [0.19, 0.29, 0.25, 0.09, 0.0], "images_cell_moment_muB": [1.0, 1.0, 1.0, 1.0, 1.0]}, {"minimum_eV": 0.0, "height_A": -2.78, "nearest_neighbours_A": {"Se": [2.33, 2.33, 2.33], "W": [2.78]}}], "higher_paths_tops_eV": [1.84, 1.97]}, "structures": {"about": "Cartesian positions in Å, from r²SCAN+rVV10, of the guest and of 24 of the sheet's atoms about its way.", "cell": [[15.143, 8.743, 0.0], [-15.143, 8.743, 0.0], [0.0, 0.0, 17.0]], "empty": ["W 3.37 1.94 0.00", "W 0.00 1.94 0.00", "Se 1.68 0.97 1.64", "Se 1.68 0.97 -1.64", "Se 0.00 3.89 1.64", "Se 0.00 3.89 -1.64", "W -3.36 -3.89 0.00", "Se -1.68 -4.86 1.64", "Se -1.68 -4.86 -1.64", "W 0.00 -3.89 0.00", "W -1.68 -0.97 0.00", "Se 0.00 -1.94 1.64", "Se 0.00 -1.94 -1.64", "W 1.68 -0.97 0.00", "Se 3.37 -1.94 1.64", "Se 3.37 -1.94 -1.64", "W -5.05 -0.97 0.00", "Se -3.37 -1.94 1.64", "Se -3.37 -1.94 -1.64", "Se -5.05 0.97 1.64", "Se -5.05 0.97 -1.64", "W -3.37 1.94 0.00", "Se -1.68 0.97 1.64", "Se -1.68 0.97 -1.64"], "landing_from_above": ["Cu -1.68 -0.97 2.82", "W 3.37 1.94 0.00", "W 0.04 1.95 0.01", "Se 1.71 0.99 1.66", "Se 1.69 0.98 -1.65", "Se 0.01 3.90 1.64", "Se 0.00 3.88 -1.64", "W -3.35 -3.92 0.01", "Se -1.68 -4.89 1.66", "Se -1.68 -4.86 -1.65", "W -0.01 -3.92 0.01", "W -1.68 -0.97 0.04", "Se 0.08 -1.99 1.69", "Se -0.01 -1.94 -1.59", "W 1.71 -0.94 0.01", "Se 3.39 -1.94 1.64", "Se 3.36 -1.94 -1.64", "W -5.07 -0.94 0.01", "Se -3.45 -1.99 1.69", "Se -3.36 -1.94 -1.59", "Se -5.07 0.99 1.66", "Se -5.05 0.98 -1.65", "W -3.40 1.95 0.01", "Se -1.68 1.07 1.69", "Se -1.68 0.96 -1.59"], "top_of_the_path": ["Cu -0.07 -0.04 0.00", "W 3.41 1.97 0.00", "W 0.07 2.29 0.00", "Se 1.76 1.01 1.62", "Se 1.76 1.01 -1.62", "Se 0.01 4.05 1.73", "Se 0.01 4.05 -1.73", "W -3.44 -3.90 0.00", "Se -1.71 -4.86 1.64", "Se -1.71 -4.86 -1.64", "W -0.01 -3.93 0.00", "W -2.06 -1.20 0.00", "Se 0.01 -1.97 1.60", "Se 0.01 -1.97 -1.60", "W 2.01 -1.08 0.00", "Se 3.51 -2.01 1.73", "Se 3.51 -2.01 -1.73", "W -5.10 -1.03 0.00", "Se -3.55 -2.05 1.75", "Se -3.55 -2.05 -1.75", "Se -5.07 0.95 1.64", "Se -5.07 0.95 -1.64", "W -3.41 1.96 0.00", "Se -1.71 0.99 1.60", "Se -1.71 0.99 -1.60"]}, "run_times": ["relaxation with r²SCAN+rVV10 in our DFT code (3 atoms): 8 s on 8 vCPUs (AMD EPYC).", "starting structures, relaxed by the learned potential PET-MAD-S 1.6 (81 atoms): 60 s on 4 vCPUs (AMD EPYC).", "r²SCAN+rVV10 relaxations in our DFT code, with searches for lower electronic states, 14 runs (81 to 82 atoms): 211 to 740 s each on 16 vCPUs (AMD EPYC, Intel Xeon).", "a search for resting places and paths, by the learned potential PET-MAD-S 1.6 (82 atoms): 1,503 s on 8 vCPUs (AMD EPYC).", "r²SCAN+rVV10 climbing elastic band in our DFT code, with a search for lower electronic states at its top, 7 runs (82 atoms): 1,026 to 2,911 s each on 16 vCPUs (AMD EPYC, Intel Xeon).", "single points in our DFT code, with searches for lower electronic states, by r²SCAN+rVV10, rev-vdW-DF2, RPBE, 4 runs (1 to 82 atoms): 31 to 1,001 s each on 16 vCPUs (AMD EPYC).", "HSE06+rVV10 single point in our DFT code, started from r²SCAN+rVV10's, with searches for lower electronic states, 4 runs (1 to 82 atoms): 22 to 78 s each on one H200.", "single points in our DFT code, with searches for lower electronic states, by r²SCAN+rVV10 (81 atoms): 428 s on 16 vCPUs (AMD EPYC).", "r²SCAN+rVV10 relaxation of the solid metal in our DFT code (1 atoms): 8 s on 8 vCPUs (AMD EPYC)."]}